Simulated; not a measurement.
{"formula": "C7H8N2O4", "space_group": "P-1", "property": "spin–orbit splittings at the band edges", "method": {"name": "r²SCAN with spin–orbit coupling", "program": "dft", "known_error": "In our tests on 11 semiconductors with no atom heavier than tellurium, r²SCAN's split-off energies were typically 5% under the measured ones (in Carrier and Wei, arXiv:cond-mat/0403409), while its gaps are usually too narrow, and its spin splittings have had only one test against measurement (Sakano et al., arXiv:1205.3005)."}, "notes": ["The bands, and so the gap, were made self-consistent with spin–orbit coupling, with no atom moved.", "The crystal has an inversion, which with time reversal keeps every level twofold, so no band's spins are split.", "Coordinates of k are in the reciprocal axes of the conventional cell.", "The remaining notes are on the crystal's structure and ground state.", "In a crystal of molecules, the gap in r²SCAN+rVV10 was typically 35 to 45% narrower than by G₀W₀ in our tests."], "structure": {"cell": {"a": 7.432, "b": 7.397, "c": 8.222, "alpha": 71.98, "beta": 82.66, "gamma": 65.68}, "sites": [["C", "2i", 0.0716, 0.3731, 0.298], ["C", "2i", 0.1267, 0.6169, 0.7253], ["C", "2i", 0.166, 0.2843, 0.4476], ["C", "2i", 0.1857, 0.0948, 0.0236], ["C", "2i", 0.1902, 0.9418, 0.1691], ["C", "2i", 0.3665, 0.271, 0.4719], ["C", "2i", 0.3873, 0.7973, 0.9804], ["H", "2i", 0.0978, 0.2149, 0.5601], ["H", "2i", 0.1387, 0.4405, 0.1835], ["H", "2i", 0.1102, 0.2602, -0.0063], ["H", "2i", 0.1229, 0.9463, 0.2924], ["H", "2i", 0.3474, 0.6785, 0.6119], ["H", "2i", 0.3502, 0.0744, 0.7863], ["H", "2i", 0.3572, 0.6127, 0.2244], ["H", "2i", 0.4898, 0.6857, 0.9192], ["O", "2i", 0.2062, 0.5388, 0.8663], ["O", "2i", 0.2066, 0.6985, 0.5852], ["O", "2i", 0.4452, 0.1755, 0.6156], ["O", "2i", 0.449, 0.3572, 0.3442], ["N", "2i", 0.3096, 1.0005, 0.9082], ["N", "2i", 0.3162, 0.7586, 0.1384]], "relaxed_in": "r²SCAN+rVV10", "starting_structure": "a measured one from the Crystallography Open Database"}, "values": {"r²SCAN_gap_without_the_coupling_eV": 2.81, "r²SCAN_gap_with_the_coupling_eV": 2.81, "valence_top_at": "zone-boundary point k = (0.5, 0.5, 0.5)", "conduction_bottom_at": "zone-boundary point k = (0.5, 0.5, 0.5)", "valence_spin_splitting_meV": 0, "valence_spin_splitting_coefficient_α_eV_Å": 0, "conduction_spin_splitting_meV": 0, "conduction_spin_splitting_coefficient_α_eV_Å": 0}, "ground_state": {"method": "r²SCAN+rVV10", "program": "dft", "energy_above_hull_meV_per_atom": 203, "magnetic_order": "none"}, "notes_on_the_results": {"notes": ["Without the coupling, neither edge is a threefold level that lies clear of the other bands, so no split-off energy is given.", "The remaining notes are on the crystal's structure and ground state.", "Its volume ends 7% smaller than in the measured structure from which it began. The calculation leaves out thermal and zero-point expansion."]}, "run_times": {"this_property": ["r²SCAN single point, 2 runs (42 atoms): 6 s (3×3×3 k-mesh) and 14 s (120 k-points) on 16 vCPUs (AMD EPYC).", "r²SCAN single point with band energies, 3 runs (42 atoms, 3×3×3 k-mesh): from 9 s (bands at 38 k-points) to 15 s (bands at 120 k-points) on 16 vCPUs (AMD EPYC), summing to 33 s.", "r²SCAN+SOC single point with band energies (42 atoms, 3×3×3 k-mesh, with a search for the band edges over many further k-points): 23 s on 16 vCPUs (Intel Xeon).", "Together these used 20 vCPU-minutes."]}}